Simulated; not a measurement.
{"film": "amorphous In–Ga–Zn oxide (In:Ga:Zn = 1:4:1)", "defect": "one added H", "method": "Plane-wave PAW DFT in VASP 6.6.1, with the potentials In_d, Ga_d_GW, Zn, O and H, at 450 eV, in a periodic amorphous cell of about 72 metal atoms, made self-consistent at the one k-point (¼, ¼, ¼). Each run begins with a rough one in PBEsol, which in a charged cell gives a BRMIX warning, as it starts from neutral atoms. Every run is a single point at a structure that r²SCAN relaxed in our DFT code, in a cell that a learned potential had quenched. A defect's structure is a minimum from a search about one site. It needn't be the lowest there, nor its charge the stable one. The cell has one defect for about 100 O, and a uniform background cancels any charge. Its O are matched to the perfect film's by the least movement, which also names any vacant site, and a distance from the defect is from the nearest of that site and its H. r²SCAN and LAK are meta-GGAs, and HSE06 is a screened hybrid. A shift is a core electron's binding energy, as XPS sees it, less its element's mean in the perfect cell. An initial-state shift has no hole, and is that of the depth of r²SCAN's 1s level, for the metals too. A shift with the hole comes from the cost in total energy of taking an electron from one atom's O 1s, In 3d, Ga 2p or Zn 2p shell and out of the cell, while the valence electrons relax, without spin, and the atoms and the other core electrons are held. That cost less the 1s level's depth is set against its mean over eight O, or two atoms of that metal, drawn at random from the perfect cell, and the difference is added to the initial-state shift. A defect's cell is aligned with the perfect one on the levels of the half of the atoms that lie furthest from the defect. The atoms described are any hydroxyl's O, the nearest metal to any H on metal and, where electrons are trapped, the nearby metal or pair of metals whose spheres gain most s electrons in r²SCAN. Beside an H, those must also match the metals that hold the electrons in our DFT code. If that leaves no O or no metal, the most changed one is added, which is that within 4 Å whose 1s level the defect moves most, up or down. In, Ga and Zn count as bonded to O within 2.65, 2.35 and 2.5 Å, and to H within 2.45, 2.2 and 2.25, and H to O within 1.3.", "film's_making": "The film is modelled by 8 cubic, periodic and stoichiometric cells of 174 atoms, with no surface and no hydrogen of their own. A learned potential cooled each from a melt, at 10 K/ps from 1,900 to 700 K, at no pressure. r²SCAN relaxed the cells to zero pressure, though a cube keeps a shear stress of about 1 GPa, and aged them: it put a vacancy (neutral, and +2) or a proton at each O, or a hydride beside each metal atom, relaxed, undid that and relaxed again, and kept any form that was over 0.04 eV lower with no O–O or metal–metal bond. A wider search can still find lower ones. A sputtered or ALD film isn't made so, and its structure may differ.", "known_errors": "An initial-state shift can have the wrong sign beside a defect: in our first 450 or so defects, r²SCAN's hole added 0.4 to 1.0 eV at a hydroxyl, and took 0.3 to 1.0 eV from a metal with trapped electrons, 0.2 ± 0.1 from a hydride's metal and 0.1 ± 0.2 from an O beside a vacancy. Beside a charged defect that was alone, with no free carriers, the shifts would be roughly 0.2 eV higher for each positive charge and lower for each negative one, which can be 100% of them, and that isn't added. The few drawn atoms leave the zero of the shifts with a hole unsure by about 0.04 eV, or 8% of a shift of 0.5 eV. In five defects' cells, a cutoff of 600 eV or four k-points moved r²SCAN's shifts by at most 0.01 eV, or 2% of their mean size. Between gases, such shifts were within about 5% of those of PySCF with all electrons, though each metal had only two or three gases. No larger cell was tried, and no second code has repeated a film.", "lab_check": "Against hydroxyls' measured O 1s shifts in eight crystalline hydroxides and oxyhydroxides, r²SCAN's were 14% (0.16 eV) off on average, mostly too small, which passes our bar of 25%. LAK's and HSE06's were 12% off. In amorphous InGaZnO₄, ZnGa₂O₄ and ZnAl₂O₄, seven separations of O 1s from a metal's line, less the same in that metal's own oxide, were 92% (0.23 eV) off in r²SCAN, which misses that bar, though the sources themselves scatter by 0.1 to 0.3 eV. The shifts of metal–metal bonds in GaSe and InSe had the right sign and were 33% too small, but are too few for a test. No shift at a vacancy or a hydride was checked.", "series": "XPS shifts: added H atoms in amorphous In–Ga–Zn oxide (In:Ga:Zn = 1:4:1)", "cell": {"name": "cell 8, site 82", "atoms_with_no_defect": "In12 Ga48 Zn12 O102", "side_Å": 12.8, "film's_density_g/cm³": 5.53}, "charge": "−1", "hydrogen_is": "H on metal", "atoms_within_4_Å_of_the_defect_or_described_below,_by_their_numbers_in_this_cell,_xyz_in_Å": "H 174: 0.00 0.00 0.00; Ga 40: 1.04 -0.37 -1.20; Zn 62: -1.40 1.13 0.11; O 167: 1.68 1.46 -0.73; O 84: 0.50 -2.17 -0.96; O 136: -0.45 -1.65 1.79; O 92: -1.06 1.18 2.06; O 125: -2.28 0.15 -1.28; Ga 33: 1.32 -1.36 2.12; O 133: 1.58 0.55 2.32; Ga 47: 1.98 1.82 1.02; O 146: 0.28 0.23 -2.87; Ga 26: -0.72 -2.87 0.37; O 165: -0.90 2.89 -0.63; Ga 57: -1.52 -0.08 -2.91; O 153: 2.81 -0.81 -1.52; Ga 22: -2.00 -0.31 2.78; O 82: 2.80 -1.74 1.11; O 110: -2.13 -2.88 -0.87; O 85: -3.34 -0.73 1.42; Ga 55: 0.38 1.16 3.61; Ga 20: 1.78 2.74 -1.99; In 9: -3.61 -1.35 -0.60; O 119: 1.13 3.37 1.63", "about_this_form": ["This form came from a search for H on metal, which usually isn't the lowest at this charge: in r²SCAN a hydroxyl beside a metal–metal bond is often lower."], "atoms": [{"line": "O 1s of atom 167", "is": "the most changed O within 4 Å", "neighbours_(and_how_many_O_each_metal_has)": "Ga at 1.80 Å (4 O), Ga at 1.81 Å (4 O), Ga at 2.00 Å (4 O)", "from_the_defect_Å": 2.34, "in_the_perfect_film": "Ga at 1.84 Å (4 O), Ga at 1.89 Å (4 O), Ga at 1.90 Å (4 O)", "moved_from_there_Å": 0.5, "initial-state_shift_in_r²SCAN_eV": -0.33, "of_which_the_change_from_the_perfect_film_eV": -0.95, "shift_with_the_hole_eV": {"r²SCAN": -0.14, "LAK": -0.15, "HSE06": -0.14}}, {"line": "Ga 2p of atom 40", "is": "the nearest metal to an H on metal", "neighbours": "O at 1.85, 1.89, 1.94 and 2.00 Å; H at 1.63 Å; nearest metal Ga at 3.09 Å", "from_the_defect_Å": 1.63, "in_the_perfect_film": "O at 1.80, 1.81, 1.89 and 1.90 Å; nearest metal Ga at 3.04 Å", "moved_from_there_Å": 0.33, "initial-state_shift_in_r²SCAN_eV": -0.74, "of_which_the_change_from_the_perfect_film_eV": -0.62, "shift_with_the_hole_eV": {"r²SCAN": -0.91, "LAK": -0.95, "HSE06": -0.93}}], "other_atoms_within_4_Å": {"columns": "the atom (and its neighbours), its distance from the defect in Å, its initial-state shift in r²SCAN, and the change in that from the perfect film, in eV", "rows": ["Zn 62 (3 O and 1 H, was 4 O) 1.80 -0.24 0.14", "O 84 (InGa2) 2.42 -0.92 -0.51", "O 136 (Ga3) 2.47 -0.17 -0.06", "O 92 (Ga2Zn2) 2.60 -0.69 -0.29", "O 125 (InGaZn) 2.62 -0.81 -0.28", "Ga 33 (4 O) 2.84 0.03 -0.03", "O 133 (Ga3) 2.86 0.40 -0.24", "Ga 47 (4 O) 2.87 0.11 -0.34", "O 146 (InGa2) 2.89 0.07 -0.12", "Ga 26 (5 O) 2.98 -0.55 -0.11", "O 165 (Ga2Zn) 3.09 -0.46 -0.06", "Ga 57 (4 O) 3.28 -0.38 -0.12", "O 153 (Ga2Zn) 3.29 -0.97 -0.43", "Ga 22 (6 O) 3.44 -0.11 -0.07", "O 82 (Ga3) 3.48 -0.32 0.01", "O 110 (InGa2) 3.68 -0.42 -0.06", "O 85 (In2Ga2) 3.70 -0.27 -0.11", "Ga 55 (5 O, was 4 O) 3.81 0.20 -0.04", "Ga 20 (4 O) 3.82 -0.18 -0.47", "In 9 (6 O) 3.90 -0.63 -0.15", "O 119 (Ga2Zn) 3.91 0.65 -0.14"]}, "initial-state_shifts_in_r²SCAN_of_the_cell's_102_O": {"mean_change_from_the_perfect_film_of_the_13_within_4_Å_eV": -0.25, "greatest_eV": {"here": 0.68, "at_the_same_sites_in_the_perfect_film": 0.79}, "number_over_+0.8_eV": {"here": 0, "at_the_same_sites_in_the_perfect_film": 0}}, "rough_addition_to_the_shifts_beside_the_defect_if_it_were_alone,_with_no_background_or_free_carriers,_as_a_point_charge_in_the_film's_calculated_static_permittivity_eV": -0.22, "mean_seconds_for_one_hole_on_16_vCPUs,_with_the_last_two_starting_from_r²SCAN's_orbitals": {"the start in PBEsol": 316, "r²SCAN": 448, "LAK": 414, "HSE06": 2650}, "run_times": ["r²SCAN ground state, with core levels and field gradients, in VASP, 2 runs (174 to 175 atoms): 623 to 799 s each on 16 vCPUs (AMD EPYC).", "single points with a core hole in r²SCAN, then LAK, then HSE06, in VASP, 2 runs (175 atoms): 3,514 to 4,148 s each on 16 vCPUs (AMD EPYC, Intel Xeon).", "LAK ground state, with core levels and field gradients, in VASP (175 atoms): 697 s on 16 vCPUs (AMD EPYC).", "HSE06 ground state, with core levels and field gradients, in VASP (175 atoms): 3,558 s on 16 vCPUs (AMD EPYC)."]}